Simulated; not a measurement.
{"formula": "AuAsO4", "space_group": "C2/c", "property": "Seebeck coefficient against doping and temperature", "of": {"carriers": "holes"}, "method": {"name": "Boltzmann equation at a constant relaxation time, on HSE06's bands with spin–orbit coupling, as our own script fitted them to its levels and r²SCAN's", "program": "The DFT code and BoltzTraP2 26.3.1"}, "notes": ["BoltzTraP2 interpolated the bands from 181 k-points that symmetry leaves distinct, and misses further points near the edges by about 1 meV.", "Each mass is that of one parabolic band with as many holes and the same conductivity or Seebeck coefficient.", "The values without an axis are for grains of all orientations side by side. In so low a symmetry the axes are the conductivity's principal ones, which are found anew at each doping and temperature.", "While one sign of carrier conducts, the coefficient depends on how the relaxation time changes with energy, and not on its length. The second set of values has scattering in proportion to the density of states, which in doped crystals missed measurements by more, nearly always falling short, and sometimes had the wrong sign.", "Doping only moves the Fermi level in the static crystal's bands, which is crude at 10²¹ per cm³. Phonon drag and polarons are left out, and whether the crystal can be so doped or so heated isn't calculated.", "The remaining notes are on the crystal's structure and ground state.", "In our tests on compounds of Rh, Ir, Pd, Pt or Au with oxygen or a halogen, the gap in r²SCAN was typically 30 to 50% narrower than HSE06's, which may itself be too wide."], "caution": "Some of these results are doubtful; see the notes after them.", "values": {"net_doping_per_cm3": [1e+18, 1e+19, 1e+20, 1e+21], "seebeck_coefficient_microvolt_per_K": {"300 K": [691, 493, 303, 154], "600 K": [793, 594, 397, 204], "900 K": [824, 626, 427, 229]}, "seebeck_coefficient_with_scattering_by_density_of_states_microvolt_per_K": {"300 K": [589, 391, 200, 53], "600 K": [720, 522, 326, 151], "900 K": [782, 584, 387, 198]}, "seebeck_coefficient_by_axis_microvolt_per_K": {"best conducting": {"300 K": [671, 473, 282, 158], "600 K": [817, 619, 422, 227], "900 K": [839, 641, 442, 242]}, "second": {"300 K": [726, 528, 339, 154], "600 K": [763, 565, 367, 172], "900 K": [797, 599, 401, 203]}, "third": {"300 K": [664, 466, 275, 127], "600 K": [778, 580, 383, 196], "900 K": [829, 631, 433, 239]}}, "conductivity_over_relaxation_time_1e18_per_ohm_m_s": {"300 K": [0.0081, 0.081, 0.78, 6.4], "600 K": [0.0053, 0.053, 0.53, 4.8], "900 K": [0.004, 0.04, 0.4, 3.8]}, "conductivity_over_relaxation_time_by_axis_1e18_per_ohm_m_s": {"best conducting": {"300 K": [0.013, 0.13, 1.2, 9.5], "600 K": [0.0083, 0.083, 0.83, 8.0], "900 K": [0.0069, 0.069, 0.69, 6.7]}, "second": {"300 K": [0.0091, 0.091, 0.9, 8.3], "600 K": [0.0064, 0.064, 0.63, 5.3], "900 K": [0.0043, 0.043, 0.42, 3.8]}, "third": {"300 K": [0.0023, 0.023, 0.22, 1.5], "600 K": [0.0012, 0.012, 0.12, 1.1], "900 K": [0.00093, 0.0093, 0.092, 0.85]}}, "fermi_level_below_the_valence_band_top_eV": {"300 K": [-0.14, -0.08, -0.01, 0.06], "600 K": [-0.35, -0.23, -0.11, 0.02], "900 K": [-0.59, -0.41, -0.23, -0.04]}, "conductivity_mass_in_electron_masses": {"300 K": [3.5, 3.5, 3.6, 4.4], "600 K": [5.3, 5.3, 5.4, 5.9], "900 K": [7.0, 7.0, 7.0, 7.5]}, "seebeck_mass_in_electron_masses": {"300 K": [4.6, 4.6, 4.8, 6.3], "600 K": [5.1, 5.1, 5.1, 5.0], "900 K": [4.3, 4.3, 4.3, 4.1]}, "highest_power_factor_over_relaxation_time_1e10_W_per_m_K2_s": {"300 K": 15, "600 K": 20, "900 K": 20}, "doping_at_that_power_factor_per_cm3": {"300 K": 1e+21, "600 K": 1e+21, "900 K": 1e+21}, "seebeck_coefficient_at_that_power_factor_microvolt_per_K": {"300 K": 154, "600 K": 204, "900 K": 229}, "gap_of_these_bands_eV": 3.76}, "structure": {"cell": {"a": 8.031, "b": 5.879, "c": 7.849, "beta": 96.33}, "sites": [["Au", "4c", 0.25, 0.25, 0], ["As", "4e", 0, 0.0658, 0.25], ["O", "8f", 0.0212, 0.2291, 0.0743], ["O", "8f", 0.1808, 0.0861, 0.7826]], "relaxed_in": "r²SCAN", "starting_structure": "a calculated one from the Materials Project"}, "ground_state": {"method": "r²SCAN", "program": "dft", "energy_above_hull_meV_per_atom": 0, "magnetic_order": "none"}, "notes_on_the_results": {"notes": ["The bands are r²SCAN's, corrected by a fit to HSE06's own levels at 41 k-points. Near the edges the fit misses a point that is left out of it by about 3 meV, on average.", "The bands have a gap of 3.76 eV, against a gap of 2.39 eV in r²SCAN with spin–orbit coupling.", "Within 0.3 eV of their top, the valence bands have maxima at the zone-boundary point k = (1, 0, 0) (one valley) and at the zone-boundary point k = (0.5, 0.5, −0.5) (2 valleys, 0.08 eV lower). Here k is in the reciprocal axes of the conventional cell. Valleys with a barrier of under 15 meV between them count as one.", "The highest power factor is sought among the dopings of 10¹⁷ to 10²¹ per cm³ that give the coefficient the carriers' own sign, and leave the Fermi level within 0.5 eV of the gap. At 300, 600 and 900 K it is still rising at one of those limits."], "on_the_method": {"known_error": "In our only tests with gaps over 1 eV in r²SCAN, on three oxides and TiCoSb, whose gaps reach 2.2 eV, it fell short of all 14 measured coefficients, typically by a third."}}, "run_times": {"this_property": ["r²SCAN+SOC single point with band energies, 5 runs (12 atoms, 48 k-points): from 9 s (bands at 11 k-points) to 29 s (bands at 125 k-points) on 16 vCPUs (AMD EPYC), summing to 75 s.", "Gaussian-process model of a hybrid's correction to the bands, 3 runs: 1 s each on 4 vCPUs (AMD EPYC), summing to 3 s.", "HSE06+SOC single point with band energies, 2 runs (12 atoms, 24 k-points, light settings): 96 s (bands at 12 k-points) and 98 s (bands at 18 k-points) on 16 vCPUs (AMD EPYC).", "BoltzTraP2, band interpolation and Boltzmann transport (12 atoms, 8 bands, 181 irreducible k-points): 6 s on 4 vCPUs (AMD EPYC).", "BoltzTraP2, band interpolation and search for valleys (12 atoms, 8 bands, 181 irreducible k-points): 3 s on 4 vCPUs (AMD EPYC).", "Together these used 73 vCPU-minutes."]}}